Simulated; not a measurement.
{"formula": "Hf2IrGa3", "space_group": "Cm", "property": "relaxed structure and formation energy", "method": {"name": "r²SCAN", "program": "dft", "known_error": "On alloys and other crystals with few anions or none in our tests, it missed measured formation enthalpies by 0.05 eV per atom and volumes by 1.5% on average. Its competing phases and elements may have used any of our builds. Put on one zero, their energies agreed within 0.13 meV per atom in nine of ten, but about one magnetic run in fifty ended in another state."}, "notes": ["A learned potential took the relaxation's first steps, and DFT finished it. No distortion of lower symmetry was looked for, except any that an order of spins or orbitals brings, so the crystal may be unstable against one.", "The values with spin–orbit coupling rest on a further run, with no atom moved. All the others leave it out.", "The hull is built from a list of measured and predicted phases of these elements, in the same method. Most of those were relaxed by a learned potential and then loosely by DFT, which in a few left the potential's cell as it was.", "In our tests the cohesive energies of 22 transition metals missed by 0.4 eV per atom on average, and a compound carries its elements' errors in proportion.", "The states at the Fermi level are averaged over about 0.1 eV.", "A label such as Hf1 counts that element's sites, in the structure's order.", "The formation energy is relative to hcp Hf, fcc Ir and α-Ga."], "values": {"formation_energy_eV_per_atom": -0.65, "energy_above_hull_meV_per_atom": 84, "cohesive_energy_eV_per_atom": 5.38, "band_gap_eV": 0.0, "states_at_fermi_level_per_eV_per_atom": 0.45, "unenhanced_sommerfeld_coefficient_mJ_per_K2_per_mol_of_atoms": 1.07, "density_g_per_cm3": 12.38, "volume_Å3_per_atom": 16.96, "magnetic_order": "none", "formation_energy_with_spin_orbit_eV_per_atom": -0.652, "band_gap_with_spin_orbit_eV": 0.0, "states_at_fermi_level_with_spin_orbit_per_eV_per_atom": 0.46, "dimensions_of_bonding": 3, "is_polar": true, "nearest_neighbours_Å": {"Ir–Ga": 2.46, "Ga–Ga": 2.52, "Hf–Ir": 2.8, "Hf–Ga": 2.84}, "neighbours": {"Hf1": "9 Ga at 2.84 to 3.10 Å, 3 Ir (2 at 2.96 and 1 at 3.08 Å) and 2 Hf at 3.21 and 3.28 Å", "Hf2": "3 Ir (1 at 2.80 and 2 at 2.99 Å), 9 Ga at 2.89 to 3.20 Å and 2 Hf at 3.21 and 3.28 Å", "Ir": "4 Ga (1 at 2.46, 2 at 2.48 and 1 at 2.60 Å) and 6 Hf at 2.80 to 3.08 Å", "Ga1": "3 Ga (2 at 2.52 and 1 at 2.54 Å), 1 Ir at 2.60 Å and 6 Hf at 2.90 to 3.10 Å", "Ga2": "1 Ir at 2.46 Å, 3 Ga (2 at 2.52 and 1 at 2.80 Å) and 6 Hf at 2.84 to 3.20 Å", "Ga3": "2 Ir at 2.48 Å, 2 Ga at 2.54 and 2.80 Å and 6 Hf at 2.90 to 3.07 Å"}, "lowest_mixture_of_other_formulas": [{"formula": "Hf3Ir2Ga4", "space_group": "P-6", "share_of_atoms": 0.75, "formation_energy_eV_per_atom": -0.798, "structure_is_from": "our own calculations"}, {"formula": "HfGa2", "space_group": "I4_1/amd", "share_of_atoms": 0.25, "formation_energy_eV_per_atom": -0.501, "structure_is_from": "the Materials Project"}], "energy_above_that_mixture_meV_per_atom": 74}, "structure": {"cell": {"a": 9.759, "b": 4.294, "c": 6.395, "beta": 130.58}, "sites": [["Hf", "2a", 0, 0, 0], ["Hf", "2a", 0.0766, 0, 0.5816], ["Ir", "2a", 0.3668, 0, 0.5891], ["Ga", "2a", 0.3699, 0, 0.1862], ["Ga", "2a", 0.6963, 0, 0.9684], ["Ga", "2a", 0.7007, 0, 0.4112]], "relaxed_in": "r²SCAN", "before_relaxation": {"source": "a guess, made by putting other elements into a known structure and scaling its cell", "space_group": "Cm", "cell": {"a": 9.886, "b": 4.197, "c": 6.582, "beta": 130.95}, "sites": [["Hf", "2a", 0, 0, 0], ["Hf", "2a", 0.0854, 0, 0.5856], ["Ir", "2a", 0.3753, 0, 0.5771], ["Ga", "2a", 0.3788, 0, 0.1896], ["Ga", "2a", 0.6887, 0, 0.9654], ["Ga", "2a", 0.7188, 0, 0.4242]]}}, "notes_on_the_results": {"notes": ["The crystal lies 84 meV per atom above another structure of this formula, one from our own calculations in space group P-6. That structure has a formation energy of −0.734 eV per atom and 17.1 Å³ per atom, and is listed with 18 atoms in its primitive cell. On its own mesh of k-points, that structure's gap is zero in r²SCAN.", "No lower state came from starting with parallel or opposed spins."]}, "run_times": {"relaxation_and_ground_state": ["The learned potential PET-MAD, first guess at the structure, which DFT may not use (6 atoms): 14 s on 4 vCPUs (AMD EPYC).", "r²SCAN single point, 8 runs (6 atoms): from 16 s (320 k-points, light settings) to 39 s (864 k-points) on 4 vCPUs (AMD EPYC), summing to 3.4 min.", "r²SCAN single point, 4 runs (12 atoms, spin-polarised, light settings): from 18 s to 26 s (both of those: 180 k-points) on 16 vCPUs (AMD EPYC), summing to 85 s.", "r²SCAN relaxation (6 atoms, 360 k-points, 7 steps): 18 s on 16 vCPUs (AMD EPYC).", "r²SCAN single point with band energies (6 atoms, 486 k-points, bands at 578 k-points): 25 s on 16 vCPUs (AMD EPYC).", "r²SCAN single point with density of states (6 atoms, 192 k-points, 1,536-point k-mesh for the density of states): 14 s on 16 vCPUs (AMD EPYC).", "r²SCAN+SOC single point with density of states (6 atoms, 192 k-points, 1,536-point k-mesh for the density of states): 35 s on 16 vCPUs (AMD EPYC).", "Together these used 62 vCPU-minutes."]}}